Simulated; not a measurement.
{"formula": "SrNiIrSn2", "space_group": "I-4m2", "property": "relaxed structure and formation energy", "method": {"name": "r²SCAN", "program": "dft", "known_error": "On magnetic metals in our tests, it missed measured formation enthalpies by 0.08 eV per atom and volumes by 2% on average. Its competing phases and elements may have used any of our builds. Put on one zero, their energies agreed within 0.13 meV per atom in nine of ten, but about one magnetic run in fifty ended in another state."}, "notes": ["A learned potential took the relaxation's first steps, and DFT finished it. No distortion of lower symmetry was looked for, except any that an order of spins or orbitals brings, so the crystal may be unstable against one.", "The values with spin–orbit coupling rest on a further run, with no atom moved and the spins started along c. All the others leave it out.", "The hull is built from a list of measured and predicted phases of these elements, in the same method. Most of those were relaxed by a learned potential and then loosely by DFT, which in a few left the potential's cell as it was.", "In our tests the cohesive energies of 22 transition metals missed by 0.4 eV per atom on average, and a compound carries its elements' errors in proportion.", "The states at the Fermi level are averaged over about 0.1 eV.", "Our list of phases has no other structure of this formula, so none was compared.", "r²SCAN puts grey tin, the reference for Sn, about 0.1 eV per atom too far below white tin, the metal (against the real difference in Mehl et al., arXiv:2010.07168). So a metal's formation energy can be about 0.1 eV too high for each Sn atom, as our fit to measured intermetallics also finds, with a wide scatter. That changes its energy above the hull only where elemental Sn is a competing phase."], "caution": "Some of these results are doubtful; see the notes after them.", "structure": {"cell": {"a": 4.421, "c": 11.382}, "sites": [["Sr", "2a", 0, 0, 0], ["Ni", "2c", 0, 0.5, 0.25], ["Ir", "2d", 0, 0.5, 0.75], ["Sn", "4e", 0, 0, 0.3676]], "relaxed_in": "r²SCAN", "before_relaxation": {"source": "a calculated one from the Alexandria database", "space_group": "I-4m2", "cell": {"a": 4.506, "c": 11.283}, "sites": [["Sr", "2a", 0, 0, 0], ["Ni", "2c", 0, 0.5, 0.25], ["Ir", "2d", 0, 0.5, 0.75], ["Sn", "4e", 0, 0, 0.3656]]}}, "values": {"formation_energy_eV_per_atom": -0.393, "energy_above_hull_meV_per_atom": 92, "cohesive_energy_eV_per_atom": 4.41, "band_gap_eV": 0.0, "states_at_fermi_level_per_eV_per_atom": 0.55, "unenhanced_sommerfeld_coefficient_mJ_per_K2_per_mol_of_atoms": 1.29, "density_g_per_cm3": 8.6, "volume_Å3_per_atom": 22.24, "magnetic_order": "antiferromagnetic", "kind_of_order_is_decided_in_this_method": false, "net_moment_μB_per_formula_unit": 0.0, "formation_energy_with_spin_orbit_eV_per_atom": -0.388, "band_gap_with_spin_orbit_eV": 0.0, "states_at_fermi_level_with_spin_orbit_per_eV_per_atom": 0.55, "dimensions_of_bonding": 3, "is_polar": false, "nearest_neighbours_Å": {"Ir–Sn": 2.58, "Ni–Sn": 2.58, "Sr–Sn": 3.47}, "neighbours": {"Sr": "8 Sn at 3.47 Å, 4 Ni at 3.60 Å and 4 Ir at 3.60 Å", "Ni": "4 Sn at 2.58 Å, 4 Ir at 3.13 Å and 4 Sr at 3.60 Å", "Ir": "4 Sn at 2.58 Å, 4 Ni at 3.13 Å and 4 Sr at 3.60 Å", "Sn": "2 Ni at 2.58 Å, 2 Ir at 2.58 Å, 1 Sn at 3.01 Å and 4 Sr at 3.47 Å"}, "lowest_mixture_of_other_formulas": [{"formula": "SrIrSn2", "space_group": "Cmcm", "share_of_atoms": 0.8, "formation_energy_eV_per_atom": -0.606, "structure_is_by_analogy": true}, {"formula": "Ni", "share_of_atoms": 0.2}], "energy_above_that_mixture_meV_per_atom": 92}, "notes_on_the_results": {"notes": ["The formation energy is relative to fcc Sr (ferromagnetic in r²SCAN, unlike the real metal; the moments lower that metal by about 8 meV per Sr atom), ferromagnetic fcc Ni, fcc Ir and grey Sn.", "The magnetic order is undecided, since the lowest states are too close to rank with confidence. Only some starts reach its moments, and DFT often gives such a metal moments that the real one lacks, so this one's may not be real."]}, "run_times": {"relaxation_and_ground_state": ["The learned potential PET-OMat, first guess at the structure, which DFT may not use (5 atoms): 12 s on 4 vCPUs (AMD EPYC).", "r²SCAN single point, 11 runs: from 6 s (5 atoms, 8×8×8 k-mesh, light settings) to 82 s (10 atoms, 144 k-points, spin-polarised, light settings) on 4 vCPUs (Intel Xeon), summing to 4.9 min.", "r²SCAN single point, 3 runs (spin-polarised): from 24 s (10 atoms, 144 k-points, light settings) to 2.8 min (20 atoms, 128 k-points, light settings) on 16 vCPUs (Intel Xeon), summing to 3.6 min.", "r²SCAN relaxation, 2 runs (5 atoms, 400 k-points, 5 steps): 23 to 31 s each on 4 vCPUs (Intel Xeon).", "r²SCAN relaxation, 3 runs (spin-polarised): from 23 s (5 atoms, 400 k-points, 7 steps) to 30 s (10 atoms, 196 k-points, 5 steps) on 16 vCPUs (Intel Xeon), summing to 80 s.", "r²SCAN single point with band energies (10 atoms, 432 k-points, bands at 121 k-points, spin-polarised): 56 s on 16 vCPUs (Intel Xeon).", "r²SCAN single point with density of states (10 atoms, 147 k-points, 1,176-point k-mesh for the density of states, spin-polarised): 33 s on 16 vCPUs (Intel Xeon).", "r²SCAN+SOC single point with density of states (10 atoms, 147 k-points, 1,176-point k-mesh for the density of states): 71 s on 16 vCPUs (Intel Xeon).", "Together these used 2.4 vCPU-hours."]}}